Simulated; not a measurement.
{"formula": "Ba2FeGe2O7", "space_group": "P-42_1m", "property": "surface energy and band edges", "of": {"face": "(1 0 1)", "termination": "O, with Ba at 0.41 Å, 2 O at 1.28 Å, Ge at 1.44 Å and FeO at 1.93 Å beneath it as cut"}, "method": {"name": "r²SCAN+U (U = 2.5 eV on Fe) on a slab, with HSE06 for the band edges that are marked so", "program": "dft", "known_error": "Magnets with a gap are untested, and on ten faces of other crystals ionisation energies were on average 0.8 eV too low in r²SCAN and 0.4 eV off in HSE06, and up to 1.7 and 1.1 too low. No slab in those tests had a U."}, "notes": ["Those differ slightly, which adds to the error of any difference between the runs, and can by itself fail a check.", "The slab was started in the crystal's magnetic order, and no other was tried at the face.", "The moments are sizes, for each element's outermost atoms, however deep those lie. Each is within a sphere whose radius is about 0.4 of its atom's shortest bond, so a change in that bond at the face changes the value by that alone.", "The cut isn't flat, but goes round some atoms.", "The cut breaks 16.2 Ba–O (2.70 to 3.02 Å) and 2.3 Fe–O (2.00 Å) bonds per nm², for the two new faces together.", "The slab is bare and stoichiometric. A learned potential (PET-OMat) chose its cut and starting positions, from which r²SCAN+U relaxed it, with its middle held. A reconstruction may have been missed.", "The remaining notes are on the crystal's structure and ground state.", "In our tests on oxides, the gap in r²SCAN with a U missed measured ones by 0.5 eV on average, and was about as often too wide as too narrow.", "r²SCAN+U can choose the wrong magnetic order, or give one to a crystal that really has none."], "caution": "Some of these results are doubtful; see the notes after them.", "structure": {"cell": {"a": 8.516, "c": 5.493}, "sites": [["Ba", "4e", 0.1662, 0.6662, 0.4921], ["Fe", "2a", 0, 0, 0], ["Ge", "4e", 0.3615, 0.8615, 0.0351], ["O", "2c", 0, 0.5, 0.8419], ["O", "4e", 0.3642, 0.8642, 0.7209], ["O", "8f", 0.0793, 0.1879, 0.8187]], "relaxed_in": "r²SCAN+U (U = 2.5 eV on Fe)", "starting_structure": "a calculated one from the Materials Project", "slab": {"atoms": 120, "thickness_A": 23.1, "surface_cell": {"a": 8.52, "b": 10.13, "gamma": 90.0}}}, "values": {"surface_energy_J_per_m2": 0.75, "ionisation_energy_eV": 3.72, "electron_affinity_eV": 1.83, "ionisation_energy_hse06_eV": 3.96, "electron_affinity_hse06_eV": 1.49, "gap_at_face_eV": 1.89, "tensile_surface_stress_averaged_over_directions_N_per_m": 0.3, "outer_atoms_move_out_from_slab_middle_A": {"O": -0.15}, "moment_within_spheres_of_topmost_atoms_μB": {"Fe": 3.3}, "their_moment_within_spheres_in_the_crystal_μB": {"Fe": 3.36}}, "ground_state": {"method": "r²SCAN+U", "program": "dft", "energy_above_hull_meV_per_atom": 0, "magnetic_order": "antiferromagnetic"}, "notes_on_the_results": {"notes": ["In HSE06 the crystal and the slab may have their open shells in different states, so its band edges are less sure.", "In the slab's middle, the orbitals that have a U started from the crystal's own filling. Near its faces they went on from a thinner slab's, which had started from that too. The free atoms were slightly shaken. Some or all of the outer Fe ions ended in another filling than the crystal's. The outer ions' other fillings weren't searched, and one may lie lower.", "The remaining notes are on the crystal's structure and ground state.", "The lowest calculated mixture of competing phases rests on the fitted energy of Fe, with which that metal's compounds are usually off by 0.1 eV for each of its atoms, and seldom by over 0.3. Alloys and other metal-rich compounds of Fe are left out in r²SCAN+U, and one of them might lower the mixture."]}, "run_times": {"this_property": ["The learned potential PET-OMat, first guess at the structure, which DFT may not use (24 atoms): 13 s on 4 vCPUs (AMD EPYC).", "The learned potential PET-OMat, screening and relaxations of candidate slabs, 4 runs: from 3.6 min (at most 200 atoms, 1 face) to 8.4 min (at most 96 atoms, 11 faces) on 16 vCPUs, summing to 23 min.", "r²SCAN+U relaxation in a fixed cell, 2 runs (spin-polarised, cell with vacuum, 7 steps): 14 min (48 atoms, 6 k-points) and 34 min (72 atoms, 4 k-points) on 16 vCPUs (AMD EPYC).", "r²SCAN+U relaxation in a fixed cell (48 atoms, 6 k-points, spin-polarised, cell with vacuum, 8 steps): 25 min on 32 vCPUs (AMD EPYC).", "r²SCAN+U single point, 3 runs (24 atoms, spin-polarised): from 49 s to 1.7 min (both of those: 36 k-points) on 4 vCPUs (AMD EPYC), summing to 3.3 min.", "r²SCAN+U single point, 11 runs (spin-polarised, cell with vacuum): from 39 s (48 atoms, 3 k-points) to 4.4 min (120 atoms, 6 k-points) on 16 vCPUs (AMD EPYC), summing to 19 min.", "r²SCAN+U relaxation in a fixed cell, 8 runs (spin-polarised): from 53 s (24 atoms, 32 k-points, 5 steps) to 8.6 min (120 atoms, 4 k-points, cell with vacuum, 6 steps) on 16 vCPUs (AMD EPYC), summing to 33 min.", "r²SCAN+U single point with band energies, 4 runs (spin-polarised, cell with vacuum): from 5.3 min (72 atoms, 8 k-points, bands at 22 k-points) to 11 min (120 atoms, 6 k-points, bands at 17 k-points) on 16 vCPUs (AMD EPYC), summing to 29 min.", "r²SCAN+U single point with band energies (24 atoms, 16 k-points, bands at 1 k-point, spin-polarised): 36 s on 4 vCPUs (AMD EPYC).", "HSE06 single point (24 atoms, 16 k-points, spin-polarised): 49 s on 16 vCPUs (Intel Xeon).", "HSE06 single point (72 atoms, 4 k-points, spin-polarised, cell with vacuum): 1.9 h on 32 vCPUs (AMD EPYC).", "HSE06 single point, 2 runs (48 atoms, spin-polarised, cell with vacuum): 47 min (3 k-points) and 5.3 h (6 k-points) on 16 vCPUs (AMD EPYC).", "r²SCAN+U single point, with its SCF unconverged (72 atoms, 8 k-points, spin-polarised, cell with vacuum): 27 min on 16 vCPUs (AMD EPYC).", "r²SCAN+U single point (72 atoms, 8 k-points, spin-polarised, cell with vacuum): 63 min on 32 vCPUs (Intel Xeon).", "r²SCAN+U relaxation in a fixed cell, with its SCF unconverged (48 atoms, 6 k-points, spin-polarised, cell with vacuum): 13 min on 16 vCPUs (AMD EPYC).", "Together these used 256 vCPU-hours.", "These runs were for 4 cuts of its faces together."]}}